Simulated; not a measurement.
{"formula": "MgV2O2F6", "space_group": "P1", "property": "orbital make-up of the electronic states", "method": {"name": "r²SCAN+U (U = 1 eV on V), with Löwdin's projections of the states", "program": "our DFT code", "known_error": "In our tests on eleven compounds of Cr to Ni, VASP's U, which acts on other orbitals than our DFT code's, gave the d states 1 to 9 points more of the valence edge, in one made the lowest empty state another band's, and moved the d states' centre up by up to 0.4 eV and the anion's p down by up to 0.6 in the five where those were compared, while another choice of orbitals often changes a share by 10 to 60% of itself."}, "notes": ["Our DFT code projects the states on free atoms' orbitals, made orthogonal by Löwdin's method, and our own script averages over energy, so counts and shares are approximate.", "A shell's centre is the mean energy of the middle 80% of its filled states, over all its element's atoms, and its marks are the means around their 10% and 90% points. Its count includes its share of the bonds, so a formally empty shell has one too.", "What a shell has below the lowest energy that is counted, as in the 2s bands of N, O and F, is left out, so its count can be short.", "Energies are from the valence-band top, and states are counted down to −12 eV. A shell may have gaps between its marks, so its centre is a mean and needn't be a level. Weight in a distant band can pull a mark far out, and the centre too.", "The U lowers the filled states of the shell that it acts on and raises the empty ones, so these figures depend on its size.", "The shares of the highest filled and the lowest empty state are means over any states that are degenerate with them. Those within 0.3 eV can differ, since a flatter band nearby can outweigh that state.", "The rest of the states lies in shells that aren't named, such as most elements' outer s, or in no orbital, as between the atoms. Most metals' empty p shells aren't projected on, so their neighbours' counts and shares take in part of that weight.", "The remaining notes are on the crystal's structure and ground state.", "In our tests on five chlorides and bromides, the gap in r²SCAN with a U was up to 1.5 eV too narrow. We have tested no fluoride, whose gap may be several eV too narrow.", "r²SCAN+U can choose the wrong magnetic order, or give one to a crystal that really has none.", "A U can give moments to a compound with one d electron that really has none, as it does the metal SrVO₃, and VO₂, whose ions really pair."], "caution": "The crystal's structure or ground state is in some doubt; see the notes after the results.", "structure": {"cell": {"a": 5.144, "b": 5.974, "c": 5.42, "alpha": 83, "beta": 102.75, "gamma": 96.18}, "sites": [["Mg", "1a", 0, 0, 0], ["V", "1a", 0.4757, 0.2135, 0.5663], ["V", "1a", 0.9593, 0.5205, 0.2476], ["O", "1a", 0.2358, 0.4653, 0.4477], ["O", "1a", 0.715, 0.3664, 0.4491], ["F", "1a", 0.0847, 0.691, 0.9728], ["F", "1a", 0.2774, 0.1528, 0.8234], ["F", "1a", 0.2806, 1.0461, 0.3174], ["F", "1a", 0.6817, 0.9726, 0.7245], ["F", "1a", 0.8507, 0.289, 0.03], ["F", "1a", 0.8203, 0.7934, 0.2534]], "relaxed_in": "r²SCAN+U (U = 1 eV on V)", "starting_structure": "a calculated one from the Materials Project"}, "values": {"filled_shells": {"V 3d": {"electrons_per_atom": 2.9, "centre_eV": -3.68, "lower_mark_eV": -5.9, "upper_mark_eV": -0.1}, "O 2p": {"electrons_per_atom": 4.7, "centre_eV": -3.77, "lower_mark_eV": -5.6, "upper_mark_eV": -2.3}, "F 2p": {"electrons_per_atom": 5.7, "centre_eV": -4.46, "lower_mark_eV": -6.0, "upper_mark_eV": -3.1}}, "shares_within_0.3_eV_of_the_valence_band_top_percent": {"V 3d": 80, "F 2p": 15, "O 2p": 3, "the rest": 2}, "shares_within_0.3_eV_of_the_conduction_band_bottom_percent": {"V 3d": 76, "O 2p": 16, "F 2p": 7, "the rest": 2}, "shares_of_the_highest_filled_state_percent": {"V 3d": 79, "F 2p": 15, "O 2p": 4, "the rest": 2}, "shares_of_the_lowest_empty_state_percent": {"V 3d": 77, "O 2p": 14, "F 2p": 6, "the rest": 2}, "other_spins_edge_below_the_valence_band_top_eV": 2.01, "other_spins_edge_above_the_conduction_band_bottom_eV": 0.83, "top_and_bottom_have_opposite_spins": false}, "ground_state": {"method": "r²SCAN+U", "program": "our DFT code", "energy_above_hull_meV_per_atom": 102, "magnetic_order": "ferromagnetic", "kind_of_order_is_decided_in_this_method": false}, "notes_on_the_results": {"notes": ["The remaining notes are on the crystal's structure and ground state.", "The crystal's relaxation moved far from the starting structure.", "Another structure of this formula, one from the Materials Project in space group P1 too but with its atoms arranged differently, lies 39 meV per atom below the crystal.", "The magnetic order is undecided, since the lowest states are too close to rank with confidence.", "The electrons with a U may settle in several states, and this is the lowest that a search found in this cell."]}, "run_times": {"this_property": ["Our DFT code, r²SCAN+U single point with density of states (11 atoms, 5×5×5 k-mesh, 1,210-point k-mesh for the density of states, spin-polarised): 3.2 min on 16 vCPUs (Intel Xeon)."]}}